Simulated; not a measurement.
{"fragment": "Ir(CH2CHCH2)", "formula": "IrC3H5", "face": "IrSi(011)", "about": "Part of a network of reactions for the thermal atomic layer deposition of IrSi on itself. The slab was cut from the crystal at rev-vdW-DF2's lattice (a = 5.556, b = 3.295, c = 6.265 Å), and is 7.4 Å thick, with its lowest 50% of atoms held and Si outermost. In rev-vdW-DF2 it had the lowest surface energy, by only 1 to 3%, of 38 endings of 9 low-index faces that aren't polar, each in its smallest cell, at chemical potentials midway between those of the film's equilibria with its two neighbouring solids. In rev-vdW-DF2's tests of this slab with Cl, CO and an adatom, a finer k-mesh than the energies' moved an energy of adsorption by up to 0.03 eV (1.6%), and more held layers by 0.07 eV (4.1%), where the percentages are of those energies' mean size.", "method": "Plane-wave PAW DFT. rev-vdW-DF2 made the structures and vibrations, from starts that learned potentials proposed, and r²SCAN+rVV10, optB88-vdW and RPBE are single points on those structures. optB88-vdW is close kin to rev-vdW-DF2, so their agreement shows little, and RPBE has no dispersion, so it binds large fragments too weakly. A star marks what is adsorbed. Each fragment is alone in its cell on a clean face, where a film that grows is crowded and rough. Energies are electronic, with no zero-point energy unless they say so. The slab is Ir48Si48, with its lowest 48 atoms held, in a cell of 1.57 nm² by 25 Å, with a dipole correction. Its k-mesh is 2×2 shifted for structures and 2×2 shifted for energies, which are extrapolated from a Gaussian smearing of 0.2 eV. Each energy had a search for lower electronic states. rev-vdW-DF2's also tested for a magnet, and the other methods have spin only where it found one. Free molecules and solids were relaxed in rev-vdW-DF2 too, in cells and meshes of their own, and each method has one cutoff for them and the slab. Atoms count as bonded within 1.22 times the sum of their covalent radii plus 0.1 Å, and hollows of different stacking aren't told apart. Wavenumbers are with the slab held still, so by the reduced mass the stretch of a bond to one of its atoms is too low, by up to about half where that atom is much the lighter.", "search": "The learned potential PET-MAD relaxed 112 starts, which were made by docking it at random sites. It then tried 64 changes to the lowest. Another learned potential relaxed 144 more starts. DFT relaxed 4 of the proposed structures.", "known_errors": ["Against 9 binding energies of H, O and small molecules on Ru, Rh and Ir, derived from measurements, the mean absolute error was 0.33 eV (29% of the mean size) in rev-vdW-DF2, 0.49 (43%) in r²SCAN+rVV10, 0.33 (29%) in optB88-vdW and 0.29 (25%) in RPBE. In rev-vdW-DF2, all of them were too strong. RPBE's error is mostly that of NH₃ and two alkanes, which it binds too weakly or not at all. In rev-vdW-DF2, 7 differences between them of over 0.2 eV (0.61 on average) were 25% off, and 100% had the right sign. So rev-vdW-DF2 missed our pass mark (0.2 eV and 25%, with differences under 50% off and 85% right in sign). Trends between faces are barely tested. No measured case had a halogen, a precursor or a large ligand, or was on Mo or a compound.", "In all 26 whole reactions that were checked against tabulated enthalpies (of metal halides, carbonyls and RuO₄), all four methods put the way from the gaseous precursor to the film too far uphill, by a mean 1.6 to 1.9 eV a molecule (47% to 57% of the mean size). Their spread doesn't show this error, and how it's shared among the steps is unknown.", "A random 75 early fragments were searched again, about three times as hard and from another seed. In rev-vdW-DF2 that found a state over 0.1 eV lower (3% of a mean formation energy) in 6 of them, by at most 0.8 eV. The larger ones among them had had about 50 to 65 starts on PET-MAD, where later ones have 112."], "formation_energy_eV": {"reaction": "Ir(solid) + 3 CH4(g) → Ir(CH2CHCH2)* + 3.5 H2(g)", "rev-vdW-DF2": 2.35, "r²SCAN+rVV10": 2.5, "optB88-vdW": 2.36, "RPBE": 3.1, "range": "0.75 eV, 29% of their mean size (0.15 eV without RPBE)", "signs": "agree"}, "in_rev-vdW-DF2": {"bonded": "Ir to 4 Ir and 2 Si", "bonds_to_the_slab_Å": {"Ir1–Si(s)": [2.28, 2.53], "Ir1–Ir(s)": [2.75, 2.75, 2.89, 2.93]}, "own_bonds_Å": {"Ir1–C2": 2.16, "C2–H3": 1.09, "C2–H4": 1.09, "Ir1–C5": 2.14, "C2–C5": 1.43, "C5–H6": 1.09, "Ir1–C7": 2.19, "C5–C7": 1.43, "C7–H8": 1.09, "C7–H9": 1.09}, "bader_charge_e": -0.46, "bader_charges_e": {"Ir1": -0.37, "C2": -0.11, "H3": 0.04, "H4": 0.04, "C5": -0.07, "H6": 0.05, "C7": -0.11, "H8": 0.04, "H9": 0.03}, "work_function_eV": {"clean": 4.95, "with_it": 4.62}, "d_band_centre_of_the_bonded_atoms_when_clean_eV": -2.11, "largest_move_of_a_slab_atom_Å": 0.2, "wavenumbers_cm-1": "64 77 86 115 135 142 357 381 393 567 746 771 899 908 914 943 992 1162 1195 1368 1446 1450 3017 3026 3068 3104 3114", "poses_and_their_eV_above_it_on_the_structures_mesh": [["Ir to 4 Ir and 2 Si", 0.0], ["Ir to 2 Ir and 2 Si", 0.39], ["Ir to 2 Ir and 2 Si", 0.41]], "structure_Å": "Ir1 0.00 0.00 0.91; C2 -0.69 -0.96 2.73; H3 -0.54 -2.03 2.84; H4 -1.72 -0.62 2.87; C5 0.39 -0.07 3.02; H6 1.37 -0.45 3.32; C7 0.20 1.30 2.66; H8 1.05 1.98 2.69; H9 -0.77 1.77 2.83; Si(s) -0.04 0.06 -1.61; Ir(s) 2.01 1.21 -0.84; Ir(s) -2.33 -0.26 -0.76; Ir(s) -0.33 -2.22 -0.67; Ir(s) -0.62 2.27 -0.50; Si(s) 1.84 -1.10 0.15"}, "run_times": ["a search for a fragment's poses with the learned potential PET-MAD (105 atoms): 576 s on 16 vCPUs (AMD EPYC).", "relaxations with a learned potential, and not DFT (105 atoms): 18 s on one shared H100.", "rev-vdW-DF2 relaxation of a slab, 5 runs (96 to 105 atoms): 55 to 850 s each on 16 vCPUs (AMD EPYC, Intel Xeon).", "rev-vdW-DF2 single point on a slab, with a search for lower electronic states, 3 runs (96 to 105 atoms): 29 to 266 s each on 16 vCPUs (AMD EPYC).", "r²SCAN+rVV10 single point on a slab, with a search for lower electronic states, 2 runs (96 to 105 atoms): 116 to 558 s each on 16 vCPUs (AMD EPYC, Intel Xeon).", "optB88-vdW single point on a slab, with a search for lower electronic states, 2 runs (96 to 105 atoms): 31 to 34 s each on 16 vCPUs (AMD EPYC).", "RPBE single point on a slab, with a search for lower electronic states, 2 runs (96 to 105 atoms): 21 to 25 s each on 16 vCPUs (AMD EPYC).", "rev-vdW-DF2 force constants of an adsorbate by finite differences in the DFT code, 2 runs (105 atoms): 514 to 1,016 s each on 16 vCPUs (AMD EPYC, Intel Xeon)."]}